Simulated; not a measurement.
{"material": "amorphous SiO₂/largely crystalline HfO₂ with an oxide layer of 50% B and 50% Pa, at 3.6×10¹⁴ cations/cm²", "family": "thinner and thicker dipole layers between amorphous silica and largely crystalline hafnia", "design": {"dopant": "Pa", "codopant": "B", "share": 50, "cations": 4}, "added_cations_1e14_per_cm2": {"B": 1.81, "Pa": 1.81}, "method": "Learned potentials made this structure. NEP89 quenched the two films, and PET-MAD relaxed them, and then, with every mass set to 25 u, melted the middle of the stack at 5000 K, held it at 3200 K for 4.5 ps, cooled it to 1400 K in 9 ps and then to 100 K, and relaxed it. r²SCAN at 500 eV (PAW, Γ point, dipole correction) then relaxed it for up to 12 steps, towards 0.12 eV/Å. Atoms tagged 0 stayed where the potentials put them, and those tagged 2 moved as one body. The undoped stacks' and crystalline oxides' values were calculated beforehand in the DFT code, with the same PAW files. A threshold shift is the vacuum step of a blank, which is the same stack with a layer of HfO₂, less this stack's. The blank's layer has as many cations as this one. What HSE06 adds to the blank is taken from a blank with eight. No cell was tested for whether bonds still join the silica to the hafnia.", "check_against_measurements": "At this dose the method failed its check. With La, Al and Y, mean shifts from the blank were 0.165 V off, where predicting no shift gives 0.166, though the three came out in the measured order. From the stack with no layer, which wasn't the check's zero, they were 0.05 V off. The measured values were interpolated or scaled from other doses, and the other elements and quantities are unchecked at this one. No measured shift was compared for B. No measured shift was compared for Pa.", "limits": "There is no silicon channel, gate metal or fixed charge, and the layer was put at the interface by hand. The potentials have no explicit long-range electrostatics. PET-MAD's energies favour large dipoles more than r²SCAN's do, so it probably exaggerates differences between layers. The slab's free faces can set its gap. The melt's height is fixed by an assumed volume for each oxide, which the added thickness mostly repeats.", "note": "This is one small glass. Its step scatters from glass to glass by 0.6 to 1.2 V, depending on the layer, so only the mean of many is a prediction. A state's shares are as the DFT code divides it among the atoms, and another division would give other shares.", "zero_of_the_shifts": "The blank only adds HfO₂ to HfO₂, which should shift nothing, yet its vacuum step lies 0.21 ± 0.05 V from that of the stack with no layer, for an unknown cause. So the zero of these shifts is unsure by about that much, and those from the blank were mostly more negative than the measured ones.", "threshold_shift_of_all_cells_V": {"mean": -0.231, "standard_error": 0.065, "cells": 126, "mean_from_the_stack_with_no_layer": -0.014}, "r2SCAN": {"vacuum_step_hafnia_less_silica_eV": -2.853, "slab_gap_eV": 2.43, "highest_filled_state_shares": {"O": 0.95, "Si": 0.03, "Hf": 0.0, "Pa": 0.01, "B": 0.0}, "lowest_empty_state_shares": {"O": 0.11, "Si": 0.0, "Hf": 0.02, "Pa": 0.87, "B": 0.0}, "threshold_shift_V": 1.462, "largest_force_left_eV_per_angstrom": 0.071, "dopants": {"B": {"effective_coordination_number": 2.96, "oxygen_bond_angstrom": 1.366, "share_of_its_oxygens_on_Si": 0.67, "share_of_its_oxygens_on_Hf": 0.33}, "Pa": {"effective_coordination_number": 4.72, "oxygen_bond_angstrom": 2.131, "share_of_its_oxygens_on_Si": 0.5, "share_of_its_oxygens_on_Hf": 0.5}}, "Si_O_Si_bridges": 37, "oxygens_on_one_Si": 22, "O_O_bonds": 0}, "structure_from_the_learned_potentials": {"cell_angstrom": [10.5, 10.5, 28.0], "elements": "O O O O O O O O O O Si O O Si O Si O Si Si Si O O Si O Si Si O O O O O O O O O Si Si Si Si O O O O Si Si Si Si O O O O O O Si O Si Si Si O Si Si O O O Si O O O O O O O O O Hf O O Hf O O O O Hf Hf O Hf Hf O O O O O O O Hf Hf Hf O O O Hf O O O O Hf O O O O O Hf Hf O O O O Hf O O O Hf Hf O O Hf Hf O O O Hf O Hf O O Hf Hf O Hf O Hf O O O O O Pa B B O O Pa O O O O", "tags": "111111010110011001101100110001111110100000001100101011010100010101000000212212122222111121121111122112211112221212222211212122112222211111212211111111111111", "positions_angstrom": [[2.919, 7.563, 15.529], [9.616, 2.664, 16.258], [8.516, 9.675, 10.192], [0.724, 0.386, 10.342], [9.865, 5.331, 11.242], [5.07, 0.375, 13.33], [4.453, 9.65, 6.791], [0.144, 9.696, 14.504], [8.537, 1.467, 6.342], [8.22, 7.143, 10.611], [3.036, 6.244, 11.739], [7.376, 3.233, 5.029], [0.946, 4.693, 7.031], [3.916, 6.575, 14.604], [5.736, 0.352, 10.722], [6.876, 3.673, 8.953], [5.668, 2.308, 6.554], [7.73, 2.213, 14.039], [0.34, 1.819, 9.65], [7.638, 4.477, 6.07], [7.567, 4.673, 10.006], [6.998, 2.111, 9.37], [7.037, 1.801, 5.815], [3.736, 7.984, 8.85], [4.684, 10.373, 14.822], [10.173, 9.633, 10.095], [4.227, 7.091, 6.443], [0.634, 2.072, 6.623], [2.06, 8.692, 6.924], [1.982, 7.379, 11.195], [2.234, 4.883, 12.051], [4.249, 6.18, 10.635], [8.987, 3.062, 13.547], [10.281, 2.679, 10.868], [10.493, 8.694, 11.382], [10.15, 5.696, 7.055], [7.481, 8.568, 10.83], [1.544, 3.213, 7.36], [5.978, 0.838, 9.202], [6.539, 0.26, 5.438], [0.088, 8.867, 8.757], [5.784, 6.479, 8.42], [7.687, 3.846, 7.568], [4.573, 2.698, 7.68], [6.274, 0.258, 12.252], [4.946, 7.207, 9.603], [0.469, 8.68, 7.175], [9.09, 5.178, 5.93], [7.068, 9.301, 12.275], [5.279, 3.87, 8.595], [5.476, 8.961, 14.915], [10.352, 9.984, 6.399], [3.157, 5.192, 14.94], [0.708, 2.594, 15.833], [9.738, 0.863, 8.529], [10.183, 8.148, 14.26], [5.798, 6.813, 6.813], [8.833, 5.724, 10.073], [4.536, 1.378, 8.636], [9.944, 0.983, 6.929], [3.575, 8.362, 7.261], [6.216, 5.486, 19.386], [6.461, 5.6, 5.984], [5.064, 0.722, 16.174], [6.073, 9.755, 6.654], [5.989, 8.265, 10.237], [9.519, 5.755, 8.548], [6.605, 8.215, 6.502], [3.15, 3.108, 7.02], [6.627, 10.364, 8.07], [1.504, 2.949, 8.948], [10.481, 7.232, 6.658], [4.66, 1.257, 21.153], [7.486, 6.501, 16.64], [1.157, 7.978, 22.543], [1.155, 9.232, 20.96], [9.93, 0.075, 19.297], [6.406, 5.393, 21.442], [1.233, 3.959, 16.686], [1.16, 6.506, 21.155], [6.406, 4.019, 22.913], [8.153, 9.234, 20.96], [9.907, 5.395, 21.443], [4.659, 2.726, 22.544], [8.041, 0.85, 17.452], [1.296, 0.99, 18.61], [8.066, 6.162, 18.638], [6.874, 7.874, 18.875], [8.157, 6.509, 21.153], [7.903, 0.829, 15.012], [5.551, 6.355, 14.964], [1.16, 3.98, 20.963], [9.856, 5.275, 19.311], [9.402, 7.847, 18.74], [6.378, 4.764, 16.095], [1.233, 4.388, 18.745], [0.95, 7.91, 18.946], [2.909, 1.579, 22.97], [2.907, 4.02, 22.921], [1.1, 2.601, 14.304], [7.056, 7.909, 15.23], [9.902, 1.58, 22.97], [2.909, 6.83, 22.971], [4.663, 8.976, 17.667], [2.883, 7.832, 19.497], [8.178, 9.531, 18.75], [0.018, 2.646, 18.84], [6.406, 9.27, 22.918], [8.158, 1.262, 21.144], [4.657, 6.508, 21.151], [2.648, 2.792, 18.682], [9.905, 0.144, 21.444], [4.864, 0.493, 18.155], [6.406, 6.828, 22.97], [9.907, 6.83, 22.969], [4.663, 9.233, 20.958], [4.654, 3.981, 20.962], [2.907, 0.144, 21.443], [3.005, 5.243, 19.4], [5.625, 2.32, 18.432], [1.156, 1.257, 21.16], [4.446, 3.79, 18.866], [4.659, 7.978, 22.542], [1.274, 6.302, 17.803], [2.907, 9.271, 22.912], [8.157, 2.728, 22.539], [1.659, 9.343, 15.728], [1.27, 1.225, 16.614], [8.157, 3.986, 20.957], [6.412, 1.577, 22.967], [8.156, 7.978, 22.544], [9.906, 4.021, 22.914], [6.409, 0.141, 21.442], [3.088, 0.31, 19.246], [1.31, 9.429, 17.754], [1.429, 5.829, 15.705], [8.75, 2.652, 17.971], [6.432, 10.434, 19.318], [1.157, 2.73, 22.547], [3.812, 6.9, 13.039], [2.908, 5.392, 21.447], [9.902, 9.271, 22.915], [7.748, 4.295, 17.621], [0.174, 5.174, 14.374], [0.298, 7.593, 15.698], [0.726, 7.48, 13.192], [0.27, 3.925, 12.639], [7.914, 0.236, 16.206], [0.912, 7.847, 11.878], [7.848, 9.363, 16.495], [3.088, 10.242, 14.831], [4.734, 7.443, 18.904], [4.812, 4.874, 17.244], [8.626, 7.823, 14.075], [6.762, 3.229, 14.918], [7.175, 1.538, 12.666]]}, "structure_after_r2SCAN": {"cell_angstrom": [10.5, 10.5, 28.0], "elements": "O O O O O O O O O O Si O O Si O Si O Si Si Si O O Si O Si Si O O O O O O O O O Si Si Si Si O O O O Si Si Si Si O O O O O O Si O Si Si Si O Si Si O O O Si O O O O O O O O O Hf O O Hf O O O O Hf Hf O Hf Hf O O O O O O O Hf Hf Hf O O O Hf O O O O Hf O O O O O Hf Hf O O O O Hf O O O Hf Hf O O Hf Hf O O O Hf O Hf O O Hf Hf O Hf O Hf O O O O O Pa B B O O Pa O O O O", "tags": "111111010110011001101100110001111110100000001100101011010100010101000000212212122222111121121111122112211112221212222211212122112222211111212211111111111111", "positions_angstrom": [[3.058, 7.303, 15.391], [9.938, 2.353, 16.09], [8.558, 9.628, 10.217], [0.749, 0.37, 10.327], [9.9, 5.244, 11.232], [5.28, 0.4, 13.311], [4.453, 9.65, 6.791], [0.1, 9.435, 14.424], [8.537, 1.467, 6.342], [8.28, 7.088, 10.613], [3.068, 6.119, 11.604], [7.376, 3.233, 5.029], [0.946, 4.693, 7.031], [4.037, 6.346, 14.436], [5.789, 0.276, 10.701], [6.876, 3.673, 8.953], [5.668, 2.308, 6.554], [7.933, 1.954, 13.924], [0.333, 1.776, 9.593], [7.638, 4.477, 6.07], [7.579, 4.65, 10.021], [6.988, 2.113, 9.386], [7.037, 1.801, 5.815], [3.736, 7.984, 8.85], [4.719, 10.124, 14.601], [10.211, 9.599, 10.114], [4.227, 7.091, 6.443], [0.634, 2.072, 6.623], [2.06, 8.692, 6.924], [2.02, 7.264, 11.068], [2.273, 4.757, 11.912], [4.283, 6.075, 10.53], [9.178, 2.86, 13.528], [10.216, 2.635, 10.787], [10.587, 8.65, 11.378], [10.15, 5.696, 7.055], [7.522, 8.49, 10.797], [1.544, 3.213, 7.36], [5.978, 0.838, 9.202], [6.539, 0.26, 5.438], [0.088, 8.867, 8.757], [5.784, 6.479, 8.42], [7.687, 3.846, 7.568], [4.573, 2.698, 7.68], [6.409, 0.144, 12.185], [4.946, 7.195, 9.579], [0.469, 8.68, 7.175], [9.09, 5.178, 5.93], [7.119, 9.154, 12.269], [5.279, 3.87, 8.595], [5.578, 8.756, 14.67], [10.352, 9.984, 6.399], [3.337, 4.937, 14.786], [1.0, 2.243, 15.58], [9.738, 0.863, 8.529], [10.249, 7.857, 14.175], [5.798, 6.813, 6.813], [8.866, 5.669, 10.066], [4.536, 1.378, 8.636], [9.944, 0.983, 6.929], [3.575, 8.362, 7.261], [6.565, 4.867, 19.143], [6.461, 5.6, 5.984], [4.875, 0.315, 16.08], [6.073, 9.755, 6.654], [6.015, 8.209, 10.238], [9.519, 5.755, 8.548], [6.605, 8.215, 6.502], [3.15, 3.108, 7.02], [6.627, 10.364, 8.07], [1.504, 2.949, 8.948], [10.481, 7.232, 6.658], [5.026, 0.623, 20.906], [7.583, 6.234, 16.465], [1.524, 7.344, 22.295], [1.521, 8.598, 20.712], [10.378, -0.637, 19.08], [6.772, 4.76, 21.195], [1.591, 3.552, 16.468], [1.526, 5.873, 20.908], [6.772, 3.385, 22.665], [8.52, 8.6, 20.712], [10.273, 4.762, 21.195], [5.025, 2.093, 22.297], [8.556, 0.475, 17.354], [1.662, 0.527, 18.322], [8.38, 5.673, 18.355], [7.194, 7.326, 18.817], [8.523, 5.876, 20.905], [8.072, 0.61, 14.96], [5.674, 6.118, 14.767], [1.526, 3.347, 20.715], [10.084, 4.566, 18.992], [9.729, 7.294, 18.448], [6.573, 4.49, 15.811], [1.58, 3.883, 18.492], [1.279, 7.589, 18.69], [3.275, 0.945, 22.723], [3.273, 3.386, 22.674], [1.318, 2.342, 14.042], [7.118, 7.676, 15.061], [10.269, 0.946, 22.722], [3.275, 6.197, 22.723], [5.184, 8.421, 17.465], [3.234, 7.305, 19.152], [8.522, 9.007, 18.524], [0.38, 2.093, 18.616], [6.773, 8.637, 22.67], [8.524, 0.628, 20.897], [5.024, 5.875, 20.904], [3.011, 2.259, 18.396], [10.271, -0.49, 21.196], [5.15, -0.068, 17.999], [6.772, 6.194, 22.722], [10.273, 6.196, 22.721], [5.029, 8.599, 20.71], [5.02, 3.348, 20.714], [3.273, -0.489, 21.195], [3.369, 4.699, 19.157], [5.973, 1.77, 18.184], [1.522, 0.623, 20.912], [4.824, 3.253, 18.599], [5.025, 7.344, 22.295], [1.506, 5.85, 17.676], [3.274, 8.637, 22.664], [8.523, 2.094, 22.291], [1.786, 9.131, 15.421], [1.541, 0.813, 16.306], [8.523, 3.352, 20.709], [6.778, 0.943, 22.72], [8.522, 7.345, 22.296], [10.272, 3.388, 22.666], [6.776, -0.492, 21.194], [3.406, -0.24, 19.054], [1.727, 9.04, 17.46], [1.613, 5.548, 15.583], [9.092, 2.365, 17.79], [6.813, 9.912, 19.097], [1.523, 2.096, 22.299], [3.855, 6.749, 12.906], [3.274, 4.758, 21.2], [10.268, 8.638, 22.668], [8.016, 3.936, 17.223], [0.311, 4.928, 14.309], [0.454, 7.322, 15.58], [0.825, 7.29, 13.089], [0.355, 3.779, 12.511], [8.218, -0.052, 16.107], [0.982, 7.737, 11.788], [8.003, 9.07, 16.341], [3.16, 9.878, 14.318], [5.09, 6.816, 18.642], [5.088, 4.507, 17.057], [8.71, 7.474, 13.96], [6.851, 2.922, 14.695], [7.473, 1.303, 12.522]]}, "run_times": ["melt and quench of 2 cells with the learned potential PET-MAD, 64 runs (156 atoms): 2,902 to 4,770 s each on 4 vCPUs (AMD EPYC).", "r²SCAN relaxation, 127 runs (156 atoms): 248 to 3,036 s each on 16 vCPUs (AMD EPYC, Intel Xeon).", "HSE06 single point, 4 runs (156 atoms): 382 to 562 s each on 16 vCPUs (AMD EPYC)."]}